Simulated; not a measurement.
{"formula": "CuScS2", "space_group": "P2/m", "property": "dielectric response", "method": {"name": "r²SCAN perturbation theory, at 0 K", "program": "dft", "known_error": "In our tests against measurements, in r²SCAN, electronic permittivities over 5, in transition metals' compounds, were typically 16% too high (12 crystals), and static ones under 20 in those compounds were 13% off (10, mostly measured at room temperature)."}, "notes": ["In our tests on crystals that have gaps under 1.5 eV and no Pb or Bi, the electronic permittivity was up to 40% off.", "Our six compounds of Cu had electronic permittivities 15 to 38% too high.", "The indices and the reflectance, at normal incidence, hold well below the gap and above the vibrations, and the polarisability is by Clausius and Mossotti's relation. A single permittivity is a mean over directions, and the single index and the reflectance follow from the mean electronic permittivity. The principal indices are listed lowest first, and the birefringence is their spread.", "Tensors have x along a and y in the plane of a and b, and a Born tensor is that of the atom at its site's listed position, with a row for each direction of the field. An element's sites are numbered in the structure's order.", "The listed frequencies are harmonic, at Γ and transverse, with each degenerate set given once. Stability away from Γ wasn't calculated.", "The remaining notes are on the crystal's structure and ground state.", "r²SCAN puts Cu's and Ag's filled d levels too high, so such a compound's gap is typically 0.6 to 1.1 eV too narrow, and can close."], "caution": "Some of these results are doubtful; see the notes after them.", "values": {"static_permittivity": 18.4, "electronic_permittivity": 9.29, "ionic_permittivity": 9.15, "refractive_index": 3.05, "principal_refractive_indices": [2.994, 3.072, 3.075], "birefringence": 0.081, "reflectance_below_the_gap": 0.256, "electronic_polarisability_Å3_per_formula_unit": 12.7, "static_permittivity_tensor": [[12.2, 0, -0.2], [0, 21.9, 0], [-0.2, 0, 21.2]], "electronic_permittivity_tensor": [[9.37, 0, 0.19], [0, 9.44, 0], [0.19, 0, 9.05]], "born_charges_e": [{"site": "Cu", "mean": 0.58, "tensor": [[0.59, 0, -0.05], [0, 0.6, 0], [-0.06, 0, 0.56]]}, {"site": "Sc1", "mean": 4.49, "tensor": [[2.95, 0, -0.37], [0, 4.79, 0], [0.52, 0, 5.73]]}, {"site": "Sc2", "mean": 3.58, "tensor": [[3.13, 0, 0.39], [0, 4.27, 0], [-0.36, 0, 3.33]]}, {"site": "S1", "mean": -2.31, "tensor": [[-2.04, 0, 0.18], [0, -2.19, 0], [0.38, 0, -2.71]]}, {"site": "S2", "mean": -2.3, "tensor": [[-1.58, 0, -0.14], [0, -2.94, 0], [-0.4, 0, -2.38]]}], "infrared_active_frequencies_cm-1": [107, 107, 143, 146, 162, 217, 236, 252, 285, 285, 333, 342], "permittivity_that_each_adds": [0.05, 0.01, 0.05, 1.58, 0.31, 2.52, 1.7, 1.08, 0.17, 0.87, 0.37, 0.43], "other_optical_frequencies_cm-1": [88, 95, 130, 207, 219, 263, 293, 314, 353], "highest_polar_longitudinal_frequency_cm-1": 380}, "structure": {"cell": {"a": 6.049, "b": 3.728, "c": 6.44, "beta": 90.01}, "sites": [["Cu", "2m", 0.3839, 0, 0.3239], ["Sc", "1a", 0, 0, 0], ["Sc", "1f", 0, 0.5, 0.5], ["S", "2m", 0.238, 0, 0.667], ["S", "2n", 0.2416, 0.5, 0.165]], "relaxed_in": "r²SCAN", "starting_structure": "a calculated one from the Alexandria database"}, "ground_state": {"method": "r²SCAN", "program": "dft", "energy_above_hull_meV_per_atom": 0, "magnetic_order": "none"}, "notes_on_the_results": {"notes": ["The k-mesh may be coarse for the vibrations. It wasn't refined further, since a small error in their forces would change the static permittivity by under 4%.", "The least direct gap is only 1.45 eV in r²SCAN, whose gaps are usually too narrow, so the electronic permittivity and the figures that grow with it may be too large. In our tests r²SCAN's ε∞ was 7% above measurement in GaAs, but 29% in Cu₂O, whose band edge has d states.", "Of the 9.15 that the ions add to the mean permittivity, 2.52 comes from the vibration at 217 cm⁻¹ (kinetic energy 55% Sc, 35% S and 10% Cu), 1.70 from that at 236 cm⁻¹ (56% Sc and 44% S) and 1.58 from that at 146 cm⁻¹ (85% Sc and 10% Cu). The polar vibrations' mean frequency, weighted by what each adds and taken over inverse squares, is 208 cm⁻¹.", "The lowest optical vibration's kinetic energy is 89% Cu and 11% S, and the highest one's 97% S.", "The structure's symmetry forbids piezoelectricity."]}, "run_times": {"this_property": ["r²SCAN DFPT Γ-point phonons, permittivity and Born charges with their ground state (8 atoms, 168 k-points, further k-points of its own for the field's response): 29 s on 16 vCPUs (AMD EPYC)."]}}